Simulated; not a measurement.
{"formula": "K3CdNi2F9", "space_group": "P-3m1", "property": "effective masses", "method": {"name": "r²SCAN+U without spin–orbit coupling or phonons, as the bare bands' conductivity masses, averaged over each edge's carriers at 300 K", "program": "The DFT code and BoltzTraP2 26.3.1"}, "notes": ["A carrier's mass is the harmonic mean over directions.", "The distance to the next band is the least at one k-point, among the states within 0.1 eV of the edge.", "The moments are held in their order, which a real crystal may have lost at 300 K. Another order, even of nearly the same energy, can halve or double a heavy mass.", "Values are capped at 50 mₑ. A heavier mass is only rough, and the interpolation's noise can make it far too light.", "These masses can depend strongly on the U, and with the same U two codes differed by a quarter in one of our tests. Real carriers in such a crystal may hop as small polarons, which are left out.", "The remaining notes are on the crystal's structure and ground state.", "In our tests on five chlorides and bromides, the gap in r²SCAN with a U was up to 1.5 eV too narrow. We have tested no fluoride, whose gap may be several eV too narrow.", "r²SCAN+U can choose the wrong magnetic order, or give one to a crystal that really has none."], "caution": "Some of these results are doubtful; see the notes after them.", "structure": {"cell": {"a": 5.828, "c": 7.197}, "sites": [["K", "1a", 0, 0, 0], ["K", "2d", "1/3", "2/3", 0.3237], ["Cd", "1b", 0, 0, 0.5], ["Ni", "2d", "1/3", "2/3", 0.8436], ["F", "3e", 0.5, 0, 0], ["F", "6i", 0.1742, 0.8258, 0.6811]], "relaxed_in": "r²SCAN+U (U = 2.4 eV on Ni)", "starting_structure": "a calculated one from the Alexandria database"}, "values": {"electron_mass_mₑ": 0.62, "electron_masses_by_direction_mₑ": {"in the ab plane": 0.63, "along c": 0.61}, "electron_density_of_states_mass_mₑ": 0.6, "effective_density_of_conduction_states_at_300_K_per_cm3": 1.2e+19, "conduction_bottom_at": "Γ", "distance_to_the_next_conduction_band_of_its_spin_eV": 0.48, "hole_mass_mₑ": "over 50", "hole_masses_by_direction_mₑ": {"in the ab plane": "over 50", "along c": "over 50"}, "hole_density_of_states_mass_mₑ": "over 50", "valence_top_at": "M", "distance_to_the_next_valence_band_of_its_spin_eV": 0.0}, "ground_state": {"method": "r²SCAN+U", "program": "dft", "energy_above_hull_meV_per_atom": 11, "magnetic_order": "antiferromagnetic"}, "notes_on_the_results": {"notes": ["Holes, whose edge lies at M: 85 mₑ in the ab plane and 230 along c, with a harmonic mean of 110. Their density-of-states mass, with all bands and valleys, is 58 mₑ. At the edge's own wavevector, the next band of its spin lies 0.03 eV lower. Among the states within 0.1 eV of the edge, that vertical distance falls to zero.", "HSE06 puts the valence top at L, so the holes' masses may differ from these."], "on_the_method": {"known_error": "We have no test on magnets or on bands as narrow as its holes', whose masses depend strongly on the functional and the U, and whose real carriers often hop as small polarons."}}, "run_times": {"this_property": ["r²SCAN+U single point with band energies, 6 runs (15 atoms, 243 k-points, spin-polarised): from 15 s (bands at 1 k-point) to 1.8 min (bands at 320 k-points) on 16 vCPUs, summing to 5.5 min.", "BoltzTraP2, band interpolation and Boltzmann transport (15 atoms, 14 bands, 413 irreducible k-points): 11 s on 4 vCPUs (Intel Xeon).", "Together these used 88 vCPU-minutes."]}}